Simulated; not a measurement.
{"formula": "YTa3O9", "space_group": "P1", "property": "band gap under pressure", "method": {"name": "r²SCAN, from cells of slightly less and more volume with the shape and atoms relaxed, at 0 K", "program": "dft", "known_error": "In our tests of r²SCAN on nine mostly stiff crystals without moments, the gap's dE/d ln V was on average 1.0 eV from the measured one and its dE/dP 7 meV per GPa, though a soft crystal's error per GPa can be many times that."}, "notes": ["The slopes leave out spin–orbit coupling, which can change them.", "The remaining notes are on the crystal's structure and ground state.", "In a wide-gap oxide of Ti, V, Nb, Ta, Mo or W, the gap in r²SCAN is typically 0 to 15% below the measured edge of absorption, by our tests."], "caution": "Some of these results are doubtful; see the notes after them.", "structure": {"cell": {"a": 5.415, "b": 8.756, "c": 8.772, "alpha": 66.19, "beta": 72.02, "gamma": 71.57}, "sites": [["Y", "1a", 0, 0, 0], ["Y", "1a", 0.3421, 0.3256, 1.0008], ["Ta", "1a", 0.1089, 0.5557, 0.2487], ["Ta", "1a", 0.2785, 0.724, 0.7469], ["Ta", "1a", 0.4322, 0.8736, 0.2598], ["Ta", "1a", 0.5997, 0.0456, 0.7484], ["Ta", "1a", 0.7727, 0.2153, 0.2638], ["Ta", "1a", 0.9429, 0.3948, 0.7307], ["O", "1a", 0.1332, 0.5353, 0.7431], ["O", "1a", 0.0673, 0.0091, 0.2598], ["O", "1a", 0.1786, 0.6123, 0.9994], ["O", "1a", 0.238, 0.189, 0.739], ["O", "1a", 0.3239, 0.6844, 0.2572], ["O", "1a", 0.3759, 0.8032, 0.5004], ["O", "1a", 0.4893, 0.8535, 0.7583], ["O", "1a", 0.4542, 0.3811, 0.2174], ["O", "1a", 0.4352, 0.9721, 1.0018], ["O", "1a", 0.5906, 0.522, 0.7896], ["O", "1a", 0.5868, 0.0818, 0.1895], ["O", "1a", 0.6915, 0.1351, 0.5046], ["O", "1a", 0.7127, 0.206, 0.8135], ["O", "1a", 0.8184, 0.7601, 0.2082], ["O", "1a", 0.9471, 0.2728, 0.9987], ["O", "1a", 0.9603, 0.9005, 0.7839], ["O", "1a", 0.9826, 0.361, 0.2417], ["O", "1a", 0.9738, 0.469, 0.4933]], "relaxed_in": "r²SCAN", "starting_structure": "a calculated one from the Materials Project"}, "values": {"gap_slope_with_pressure_meV_per_GPa": null, "gap_slope_with_log_volume_eV": null, "least_direct_gap_slope_with_log_volume_eV": null, "hydrostatic_bulk_modulus_GPa": 163}, "ground_state": {"method": "r²SCAN", "program": "dft", "energy_above_hull_meV_per_atom": 46, "band_gap_eV": 3.49, "band_gap_with_spin_orbit_eV": 3.43, "magnetic_order": "none"}, "notes_on_the_results": {"notes": ["With 2% less and more volume (steps of 0.02 in ln V), and the shape and atoms relaxed, the pressure changes by +3.23 and −3.27 GPa, which is a bulk modulus of 163 GPa. Each 1% of volume changes a by 0.44%, b by 0.33% and c by 0.26%, and the angles too.", "The r²SCAN gap changes by +92 meV when squeezed and by −103 meV when stretched. Those make no single slope. The squeezed side alone gives a dE/d ln V of −4.58 eV and the stretched side −5.14, and neither counts as a result.", "The least direct gap changes by +89 meV when squeezed and by −74 meV when stretched. Those make no single slope. The squeezed side alone gives a dE/d ln V of −4.43 eV and the stretched side −3.70, and neither counts as a result.", "The remaining notes are on the crystal's structure and ground state.", "The crystal's relaxation moved far from the starting structure.", "Another structure of this formula, one from the Materials Project in space group P2_1/m, lies 45 meV per atom below the crystal."]}, "run_times": {"this_property": ["r²SCAN relaxation in a fixed cell, 11 runs (26 atoms, 120 k-points): from 38 s (2 steps) to 2.2 min (6 steps) on 16 vCPUs, summing to 14 min.", "r²SCAN single point with band energies, 3 runs (26 atoms, 36 k-points, bands at 36 k-points): 11 to 13 s each on 16 vCPUs (AMD EPYC), summing to 36 s.", "Together these used 3.9 vCPU-hours."]}}